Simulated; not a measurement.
{"property": "adsorption energy", "adsorbate": "EtI", "adsorbate_name": "iodoethane", "adsorbate_formula": "C2H5I", "surface": "bare Cu(111)", "series": ["Adsorption of ethyl compounds, EtX, on bare Cu(111), changing the head group X", "Adsorption of EtI on the close-packed faces of bare metals, changing the metal", "Adsorption of EtI on the metals, nitrides and oxides that meet in selective deposition, changing the surface"], "definition": "The energy of the slab with one adsorbate, less those of the relaxed clean slab and the free adsorbate, so that a negative one means binding. It has no zero-point, thermal or spin–orbit term.", "method": "Plane-wave PAW DFT, with a dipole correction and Gaussian smearing of 0.2 eV, extrapolated to none. r²SCAN+rVV10 relaxed the slabs at a cutoff of 570 eV with a shifted 2×2 mesh, and their energies are single points with a shifted 4×4 mesh. rev-vdW-DF2 and vdW-DF2 each relaxed the lowest structure and its references again, with no search of its own (so a looser form may be lower in it) and with the slab scaled to its own lattice, at 510 eV (570 for vdW-DF2). The free adsorbate is in a box, at Γ with 0.01 eV of smearing. The DFT code's cutoffs are the middle of a smooth edge, and its single points have its search for lower electronic states. The slab's runs have no spin.", "slab": "The slab was cut from the bulk crystal, with 4 atomic layers. The lowest 2 are held at the bulk's places. Its cell has 64 Cu, and one adsorbate on one side, which is 1.14 per nm².", "search": "The learned potential PET-MAD with D3 and another learned potential proposed poses from 240 starts and 48 further moves. DFT took a few steps in 10 trials, and went on to relax 3. The search was for the whole molecule, and didn't look for its reactions, whose products may lie much lower. Starts were put in contact, so a barrier may lie between the gas and a structure here.", "known_errors": "Against 16 measured energies of NH₃ and small organic molecules on Cu, Ag, Au and Pt, r²SCAN+rVV10 failed our check. It missed them by 0.22 eV on average (31% of their mean), always binding too strongly, and changes between like cases by 0.22 eV (42%). The other methods' errors in the energies were 11% in rev-vdW-DF2, 34% in vdW-DF2 and 55% in RPBE (4 cases). Against the RPA on its own structures, on Cu, Ru, Mo and TiN, r²SCAN+rVV10 bound molecules more strongly by 0.42 eV on average (44%, in 38 cases), and atoms and radicals by 0.45 eV (12%, in 17). rev-vdW-DF2 did so by 21% and 13%. In 70 random cases, two searches that were at least as thorough as this one differed by over 0.05 eV in five (by up to 1.2 eV, or about 50%), and in a sixth only one of them found a minimum with the molecule whole. So a lower structure is missed in a few per cent or more. In 25 cases, 1.3 to 2 times the area moved the energy by 0.02 eV on average (1%), and 0.19 at most. On ten metallic faces two more held layers moved CO's and O's energies by 0.06 eV on average (2%), and by 0.13 at most.", "adsorption_energy_eV": {"r²SCAN+rVV10": -0.86, "rev-vdW-DF2": -0.68, "vdW-DF2": -0.44}, "agreement": "The 3 functionals agree on the sign. They span 0.42 eV, or 49% of r²SCAN+rVV10's value.", "log10_of_the_desorption_rate_per_s": {"about": "Only an estimate, which takes the binding energy for the barrier. Its prefactor of 1e16 per second is assumed, and could be off by two or three powers of ten. Each 0.1 eV of error in the energy is about another, and r²SCAN+rVV10 mostly binds too strongly, so the true rate is probably higher, and may lie outside the range. A reaction may come first.", "150 °C": {"r²SCAN+rVV10": 6, "range_over_the_functionals": [6, 11]}, "300 °C": {"r²SCAN+rVV10": 8, "range_over_the_functionals": [8, 12]}}, "in_r²SCAN+rVV10": {"geometry": {"about": "A bond here is a distance within 0.4 Å of the sum of two covalent radii, or 0.3 Å with H.", "binding": "Its I is bonded to 2 Cu of the surface.", "bonds_to_the_surface": {"adsorbate I (which had bonds to 1 C) to surface Cu": {"ang": [2.71, 2.76], "bond_index_ICOBI": [0.14, 0.12]}}, "height_of_its_lowest_I_over_the_outermost_Cu_ang": 2.45, "its_most_changed_bonds_free_and_adsorbed_ang": {"I–C": [[2.167, 2.227]], "C–C": [[1.508, 1.5]], "C–H": [[1.089, 1.095], [1.089, 1.095], [1.086, 1.091], [1.094, 1.09]]}, "largest_move_in_the_slab_but_for_H_ang": {"Cu": 0.05}, "shortest_distance_to_its_periodic_images_ang": 6.44}, "parts_of_the_energy_eV": {"straining_the_slab": 0.03, "straining_the_adsorbate": 0.02, "between_its_periodic_images_without_the_slab": -0.01, "joining_the_two_in_those_shapes": -0.9}, "rVV10's_term_within_the_whole_eV": -0.4, "bader_charges_e": {"net_on_the_adsorbate's_atoms": 0.09, "at_its_closest_bonds_before_and_after": {"adsorbate I (which had bonds to 1 C)": [-0.04, 0.03], "surface Cu": [-0.03, 0.04]}}, "dipole_of_the_free_adsorbate_debye": 2.11, "work_function_clean_and_covered_eV": [4.93, 3.74], "d_band_centre_of_the_clean_site_from_the_fermi_level_eV": {"Cu": -2.6}, "structure": {"about": "In Å, from the slab's nearest atom, with z along the outward normal.", "cell_ang": [[10.07, 0.0, 0.0], [-5.035, 8.721, 0.0], [0.0, 0.0, 27.0]], "adsorbate": ["C 0.46 0.60 3.55", "C 1.47 1.70 3.39", "I 3.34 0.93 2.46", "H 0.81 -0.18 4.23", "H 0.22 0.13 2.59", "H -0.47 1.02 3.95", "H 1.82 2.13 4.32", "H 1.17 2.47 2.68"], "nearest_atoms_of_the_slab": ["Cu 0.00 0.00 0.00", "Cu 2.52 -0.01 0.05", "Cu 1.24 2.20 -0.03", "Cu 3.79 2.20 0.05", "Cu 5.09 -0.02 -0.02", "Cu 0.01 4.37 0.01", "Cu 2.52 4.38 0.01", "Cu -1.25 2.19 0.01", "Cu 1.26 -2.19 0.01", "Cu -2.50 0.00 0.01", "Cu -1.25 -2.18 0.02"]}}, "as_the_other_functionals_relaxed_it": {"rev-vdW-DF2": {"lattice_longer_by_percent": 1.3, "bond_from_its_I_to_Cu_ang": 2.76}, "vdW-DF2": {"lattice_longer_by_percent": 5.4, "binding": "Its I is bonded to 1 Cu of the surface.", "bond_from_its_I_to_Cu_ang": 3.1}}, "orbital_levels_from_the_vacuum_eV": {"about": "An empty level within 1.2 eV of the vacuum is left out.", "r²SCAN+rVV10": {"free_adsorbate": {"highest_filled": -6.31, "lowest_empty": -1.49}}}, "runs_below": "They are those on the slab with its adsorbate, and any that ran out of memory. The references' had like inputs, and are left out with their warnings. The first steps were stopped after six on purpose, which the DFT code can call a failure.", "run_times": ["relaxations with a learned potential, and not DFT (72 atoms): 23 s on one shared H100.", "search for poses with the learned potential PET-MAD-S 1.6.0 and D3 (72 atoms): 665 s on 16 vCPUs (AMD EPYC).", "r²SCAN+rVV10 first steps from several poses in the DFT code, 3 runs (72 atoms): 313 to 631 s each on 8 vCPUs (AMD EPYC).", "r²SCAN+rVV10 relaxation, 3 runs (72 atoms): 241 to 411 s each on 8 vCPUs (AMD EPYC).", "r²SCAN+rVV10 single point (72 atoms): 676 s on 16 vCPUs (Intel Xeon).", "rev-vdW-DF2 relaxation (72 atoms): 290 s on 8 vCPUs (AMD EPYC).", "rev-vdW-DF2 single point (72 atoms): 58 s on 16 vCPUs (AMD EPYC).", "vdW-DF2 relaxation (72 atoms): 555 s on 8 vCPUs (AMD EPYC).", "vdW-DF2 single point (72 atoms): 119 s on 16 vCPUs (AMD EPYC)."]}